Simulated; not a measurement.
{"film": "amorphous In–Ga–Zn oxide (In:Ga:Zn = 10:1:1)", "defect": "one added H", "method": "Plane-wave PAW DFT in VASP 6.6.1, with the potentials In_d, Ga_d_GW, Zn, O and H, at 450 eV, in a periodic amorphous cell of about 72 metal atoms, made self-consistent at the one k-point (¼, ¼, ¼). Each run begins with a rough one in PBEsol, which in a charged cell gives a BRMIX warning, as it starts from neutral atoms. Every run is a single point at a structure that r²SCAN relaxed in our DFT code, in a cell that a learned potential had quenched. A defect's structure is a minimum from a search about one site. It needn't be the lowest there, nor its charge the stable one. The cell has one defect for about 100 O, and a uniform background cancels any charge. Its O are matched to the perfect film's by the least movement, which also names any vacant site, and a distance from the defect is from the nearest of that site and its H. r²SCAN and LAK are meta-GGAs, and HSE06 is a screened hybrid. A shift is a core electron's binding energy, as XPS sees it, less its element's mean in the perfect cell. An initial-state shift has no hole, and is that of the depth of r²SCAN's 1s level, for the metals too. A shift with the hole comes from the cost in total energy of taking an electron from one atom's O 1s, In 3d, Ga 2p or Zn 2p shell and out of the cell, while the valence electrons relax, without spin, and the atoms and the other core electrons are held. That cost less the 1s level's depth is set against its mean over eight O, or two atoms of that metal, drawn at random from the perfect cell, and the difference is added to the initial-state shift. A defect's cell is aligned with the perfect one on the levels of the half of the atoms that lie furthest from the defect. The atoms described are any hydroxyl's O, the nearest metal to any H on metal and, where electrons are trapped, the nearby metal or pair of metals whose spheres gain most s electrons in r²SCAN. Beside an H, those must also match the metals that hold the electrons in our DFT code. If that leaves no O or no metal, the most changed one is added, which is that within 4 Å whose 1s level the defect moves most, up or down. In, Ga and Zn count as bonded to O within 2.65, 2.35 and 2.5 Å, and to H within 2.45, 2.2 and 2.25, and H to O within 1.3.", "film's_making": "The film is modelled by 7 cubic, periodic and stoichiometric cells of 177 atoms, with no surface and no hydrogen of their own. A learned potential cooled each from a melt, at 30 K/ps from 1,900 to 700 K, at no pressure. Most compositions were cooled more slowly, but those like this one then tend to crystallise. 1 more of this film's cells was dropped for beginning to crystallise. r²SCAN relaxed the cells to zero pressure, though a cube keeps a shear stress of about 1 GPa, and aged them: it put a vacancy (neutral, and +2) or a proton at each O, or a hydride beside each metal atom, relaxed, undid that and relaxed again, and kept any form that was over 0.04 eV lower with no O–O or metal–metal bond. A wider search can still find lower ones. A sputtered or ALD film isn't made so, and its structure may differ.", "known_errors": "An initial-state shift can have the wrong sign beside a defect: in our first 450 or so defects, r²SCAN's hole added 0.4 to 1.0 eV at a hydroxyl, and took 0.3 to 1.0 eV from a metal with trapped electrons, 0.2 ± 0.1 from a hydride's metal and 0.1 ± 0.2 from an O beside a vacancy. Beside a charged defect that was alone, with no free carriers, the shifts would be roughly 0.2 eV higher for each positive charge and lower for each negative one, which can be 100% of them, and that isn't added. The few drawn atoms leave the zero of the shifts with a hole unsure by about 0.04 eV, or 8% of a shift of 0.5 eV. In five defects' cells, a cutoff of 600 eV or four k-points moved r²SCAN's shifts by at most 0.01 eV, or 2% of their mean size. Between gases, such shifts were within about 5% of those of PySCF with all electrons, though each metal had only two or three gases. No larger cell was tried, and no second code has repeated a film.", "lab_check": "Against hydroxyls' measured O 1s shifts in eight crystalline hydroxides and oxyhydroxides, r²SCAN's were 14% (0.16 eV) off on average, mostly too small, which passes our bar of 25%. LAK's and HSE06's were 12% off. In amorphous InGaZnO₄, ZnGa₂O₄ and ZnAl₂O₄, seven separations of O 1s from a metal's line, less the same in that metal's own oxide, were 92% (0.23 eV) off in r²SCAN, which misses that bar, though the sources themselves scatter by 0.1 to 0.3 eV. The shifts of metal–metal bonds in GaSe and InSe had the right sign and were 33% too small, but are too few for a test. No shift at a vacancy or a hydride was checked.", "series": "XPS shifts: added H atoms in amorphous In–Ga–Zn oxide (In:Ga:Zn = 10:1:1)", "cell": {"name": "cell 7, site 116", "atoms_with_no_defect": "In60 Ga6 Zn6 O105", "side_Å": 13.43, "film's_density_g/cm³": 6.57}, "charge": "+1", "hydrogen_is": "a hydroxyl", "atoms_within_4_Å_of_the_defect_or_described_below,_by_their_numbers_in_this_cell,_xyz_in_Å": "H 177: 0.00 0.00 0.00; O 84: 0.65 -0.17 0.73; O 87: -1.39 0.34 -1.08; Zn 68: -0.23 -1.42 2.03; In 24: 1.87 1.61 -1.38; In 51: -2.91 -0.02 0.33; O 78: 1.53 2.49 0.47; In 2: -0.59 -0.63 -2.84; In 5: 1.31 1.42 2.29; In 41: 2.59 -1.28 0.85; O 82: 1.36 0.11 -2.73; O 75: -2.14 -1.19 2.02; O 123: -0.44 -3.13 0.92; O 131: 1.96 -2.51 -0.93; O 121: 3.39 -0.11 -0.81; O 130: 0.18 0.14 3.50; O 77: 0.06 2.98 -1.91; O 105: -1.10 -2.53 -2.24; In 16: -1.94 2.14 -2.18; O 125: 3.10 0.35 2.06; In 31: 0.15 -3.67 -1.07; O 164: 1.47 -2.33 2.69; O 116: -3.15 2.35 -0.40", "about_this_form": ["This form is a minimum in r²SCAN, but not in HSE06. Relaxing it in HSE06 in our DFT code led to another structure, with a move of 0.5 Å. All values here, HSE06's included, are at r²SCAN's structure.", "The film doesn't go back once this defect is undone, so its changes include a lasting rearrangement."], "atoms": [{"line": "O 1s of atom 84", "is": "a hydroxyl's O", "neighbours_(and_how_many_O_each_metal_has)": "Zn at 2.00 Å (5 O), In at 2.24 Å (6 O), In at 2.32 Å (6 O); H at 0.990 Å", "from_the_defect_Å": 0.99, "in_the_perfect_film": "Zn at 1.91 Å (4 O), In at 2.13 Å (6 O), In at 2.21 Å (5 O), In at 2.50 Å (6 O)", "moved_from_there_Å": 0.28, "initial-state_shift_in_r²SCAN_eV": 0.66, "of_which_the_change_from_the_perfect_film_eV": 1.06, "shift_with_the_hole_eV": {"r²SCAN": 1.34, "LAK": 1.46, "HSE06": 1.33}}, {"line": "In 3d of atom 51", "is": "the most changed metal within 4 Å", "neighbours": "O at 2.10, 2.17, 2.18, 2.20, 2.33 and 2.49 Å; nearest metal Zn at 3.01 Å", "from_the_defect_Å": 2.93, "in_the_perfect_film": "O at 2.05, 2.14, 2.16, 2.18 and 2.26 Å; nearest metal Zn at 3.03 Å", "moved_from_there_Å": 0.42, "initial-state_shift_in_r²SCAN_eV": 0.49, "of_which_the_change_from_the_perfect_film_eV": -0.33, "shift_with_the_hole_eV": {"r²SCAN": 0.47, "LAK": 0.48, "HSE06": 0.49}}], "other_atoms_within_4_Å": {"columns": "the atom (and its neighbours), its distance from the defect in Å, its initial-state shift in r²SCAN, and the change in that from the perfect film, in eV", "rows": ["O 87 (In3) 1.79 0.03 0.20", "Zn 68 (5 O, was 4 O) 2.48 -0.27 -0.30", "In 24 (5 O, was 6 O) 2.82 0.11 0.17", "O 78 (In4) 2.96 0.28 0.17", "In 2 (5 O) 2.96 -0.20 0.10", "In 5 (6 O, was 5 O) 2.99 -0.18 0.14", "In 41 (6 O) 3.01 -0.12 0.30", "O 82 (In3) 3.05 -0.01 0.11", "O 75 (In2GaZn) 3.17 0.33 -0.65", "O 123 (In3Zn) 3.30 0.07 -0.18", "O 131 (In4) 3.32 -0.04 0.20", "O 121 (In4) 3.49 -0.12 0.09", "O 130 (In3Zn) 3.51 0.05 -0.22", "O 77 (In4) 3.54 0.11 0.15", "O 105 (In3) 3.55 -0.18 0.05", "In 16 (6 O) 3.62 -0.14 0.08", "O 125 (In3) 3.74 -0.47 0.20", "In 31 (5 O, was 6 O) 3.82 -0.18 0.11", "O 164 (In3Zn, was In4) 3.85 0.07 0.09", "O 116 (In3Ga) 3.95 0.17 -0.36"]}, "initial-state_shifts_in_r²SCAN_of_the_cell's_104_O_other_than_a_hydroxyl's": {"mean_change_from_the_perfect_film_of_the_13_within_4_Å_eV": -0.01, "greatest_eV": {"here": 0.74, "at_the_same_sites_in_the_perfect_film": 0.99}, "number_over_+0.8_eV": {"here": 0, "at_the_same_sites_in_the_perfect_film": 1}}, "rough_addition_to_the_shifts_beside_the_defect_if_it_were_alone,_with_no_background_or_free_carriers,_as_a_point_charge_in_the_film's_calculated_static_permittivity_eV": 0.17, "mean_seconds_for_one_hole_on_16_vCPUs,_with_the_last_two_starting_from_r²SCAN's_orbitals": {"the start in PBEsol": 264, "r²SCAN": 404, "LAK": 566, "HSE06": 2704}, "run_times": ["r²SCAN ground state, with core levels and field gradients, in VASP, 2 runs (177 to 178 atoms): 471 to 959 s each on 16 vCPUs (AMD EPYC, Intel Xeon).", "single points with a core hole in r²SCAN, then LAK, then HSE06, in VASP, 2 runs (178 atoms): 3,698 to 4,182 s each on 16 vCPUs (AMD EPYC).", "LAK ground state, with core levels and field gradients, in VASP (178 atoms): 1,068 s on 16 vCPUs (AMD EPYC).", "HSE06 ground state, with core levels and field gradients, in VASP (178 atoms): 3,997 s on 16 vCPUs (AMD EPYC)."]}